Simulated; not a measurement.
{"material": "Fm-3m VN(100) on Pm-3m Cu₃Au(100)", "family": "joints between two conductors", "design": {"substrate": "Cu3Au", "film": "VN", "fit": 1}, "method": "One abrupt interface between two stoichiometric slabs in vacuum, at 0 K, with the film strained to the substrate. Indices are on the axes of each space group's standard setting. Each crystal was relaxed beforehand in r²SCAN+rVV10 in VASP. The learned potential PET-MAD ranked its faces and endings, and with D3 chose the arrangement, and but for magnetic metals and some other magnets set the film's thinning and inner displacements and each slab's far face, which DFT holds as they are. r²SCAN+rVV10 in our DFT code (PAW, 480 eV, dipole correction) relaxed up to 6 Å on each side of the interface, and the same atoms of each slab alone, for up to three pairs of endings. The values are those of the pair with the highest work of separation less the cost of its two cuts, which is the potential's less what the bare slabs gain in DFT.", "check_against_measurements": {"summary": "The works were compared with published values for 30 pairs. The 6 pairs of solid elements, whose values rest on estimated surface energies, were 0.27 J/m² off (root mean square), but the 24 of a metal on a carbide, nitride or boride, mostly measured as liquid drops and then raised by 28% (the median by which the solid metals' calculated surface energies exceed their liquids' measured surface tensions), were 1.3 J/m² too high on average, and their differences hardly beat predicting none (1.15 against 1.26 J/m²). The work functions of 41 faces, nearly all of elements, were 0.31 eV off, and 0.11 eV too low on average. Works between other compounds, and the distance, are unchecked. About a fifth of the library was added after this comparison: most of its magnets, ordered alloys and semimetals, every crystal of over 24 atoms, and those with Pr, Nd or a noble gas.", "properties": {"work of separation": {"bar": "missed, with an error in a change of 1.18 J/m², against a bar of 0.45 and 1.44 for predicting no change", "least_change_taken_as_resolved": "1.45 J/m²"}, "contact potential": {"bar": "missed, with an error in a change of 0.41 eV, against a bar of 0.30 and 0.82 for predicting no change", "least_change_taken_as_resolved": "0.45 eV"}}}, "warnings": ["VN is taken to have no magnetic order, and so has no spin here, whether or not r²SCAN would give it a moment.", "Nothing tests how far the two crystals would react in time, or whether this interface could be grown. Other faces, endings or oxygen contents can give very different values."], "substrate": {"formula": "Cu3Au", "space_group": "Pm-3m", "lattice_lengths_A": [3.726, 3.726, 3.726], "face": "(100)", "cells_in_the_ending": 1, "outer_planes_before_relaxing": "Cu₂, CuAu at 1.9 Å", "on_the_relaxed_bare_face": "each element's outermost atom lies at a depth of 0.0 Å for Cu and 1.8 Å for Au", "bare_work_function_eV": 4.57}, "film": {"formula": "VN", "space_group": "Fm-3m", "lattice_lengths_A": [4.099, 4.099, 4.099], "face": "(100)", "cells_in_the_ending": 1, "outer_planes_before_relaxing": "VN, VN at 2.0 Å", "on_the_relaxed_bare_face": "each element's outermost atom lies at a depth of 0.0 Å for N and 0.3 Å for V", "note": "The lattice lengths are the unstrained crystal's, and the bare levels the strained film's.", "bare_work_function_eV": 3.59}, "fit": "8 cells of VN(100) on 5 of Cu₃Au(100), with [010] along [012], in 69.4 Å² and 176 atoms; the film is strained by +1.6% and +1.6% in the plane and −0.7% along its normal", "values": {"work_of_separation_J_per_m2": 2.05, "shortest_distance_across_A": 1.95, "contact_potential_eV": -0.99}, "standard_errors": {}, "definitions": {"work_of_separation_J_per_m2": "The energy to part the interface into two relaxed slabs, with the film still strained.", "shortest_distance_across_A": "The shortest distance between an atom of the substrate and one of the film.", "contact_potential_eV": "The film's work function less the substrate's, on the bare faces that join."}, "search": ["the learned potential PET-MAD, with D3's dispersion, relaxed 32 placings of 2 pairs of endings, and has a work of separation of 2.43 J/m² for this one", "Cu₃Au ends, before relaxing and in one cell of its face, in Cu₂, CuAu at 1.9 Å", "VN ends, before relaxing and in one cell of its face, in VN, VN at 2.0 Å"], "other_endings": ["in the same DFT with Cu₃Au ending in CuAu, Cu₂ at 1.9 Å, which ranks 0.53 J/m² behind: contact potential −1.32 eV and work of separation 1.51 J/m², with a bare work function of 4.91 eV for Cu₃Au and N–Cu nearest across (its joined cell's furthest atom, of Cu, moved 0.37 Å)"], "bonding": "shortest distance across 1.95 Å (N–Cu, the film's atom first); contacts within 1.17 times their covalent radii and 0.7 Å of both atoms' shortest: N–Cu 11.5 per nm² at 1.95–2.04 Å, V–Cu 8.6 per nm² at 2.57–2.73 Å", "structure": {"cell_A": [[3.726, 7.452, 0.0], [-7.452, 3.726, 0.0], [0.0, 0.0, 38.4]], "symbols": "Cu Au Cu Cu Cu Au Cu Cu Cu Au Cu Cu Cu Au Cu Cu Cu Au Cu Cu Cu Au Cu Cu Cu Au Cu Cu Cu Au Cu Cu Cu Au Cu Cu Cu Au Cu Cu Cu Au Cu Cu Cu Au Cu Cu Cu Au Cu Cu Cu Au Cu Cu Cu Au Cu Cu Cu Au Cu Cu Cu Au Cu Cu Cu Au Cu Cu Cu Au Cu Cu Cu Au Cu Cu V N V N V N V N V N V N V N V N V N V N V N V N V N V N V N V N V N V N V N V N V N V N V N V N V N V N V N V N V N V N V N V N V N V N V N V N V N V N V N V N V N V N V N V N V N V N V N V N", "substrate_atoms": 80, "positions_from_the_learned_potential_A": [[-1.86, 5.59, 6.69], [-3.73, 3.72, 6.55], [-3.72, 5.59, 8.41], [-1.86, 3.72, 8.41], [-1.86, 5.59, 10.26], [-3.73, 3.73, 10.27], [-3.73, 5.59, 12.12], [-1.86, 3.73, 12.12], [-1.86, 5.59, 13.98], [-3.73, 3.73, 13.98], [-3.7, 5.64, 15.82], [-1.91, 3.75, 15.82], [-1.86, 5.59, 17.81], [-3.81, 3.86, 17.69], [-3.72, 5.84, 19.65], [-2.15, 3.71, 19.62], [-1.86, 9.31, 6.69], [-3.73, 7.45, 6.55], [-3.72, 9.31, 8.41], [-1.86, 7.45, 8.41], [-1.86, 9.31, 10.26], [-3.73, 7.45, 10.27], [-3.73, 9.31, 12.12], [-1.86, 7.45, 12.12], [-1.86, 9.31, 13.98], [-3.73, 7.45, 13.98], [-3.72, 9.34, 15.82], [-1.81, 7.43, 15.83], [-1.83, 9.33, 17.52], [-3.57, 7.53, 17.71], [2.82, 5.89, 19.75], [-1.59, 7.44, 19.66], [-5.59, 5.59, 6.69], [3.72, 7.45, 6.55], [0.0, 1.86, 8.41], [-5.59, 3.72, 8.41], [-5.59, 5.59, 10.26], [3.72, 7.45, 10.27], [-0.0, 1.86, 12.12], [-5.59, 3.73, 12.12], [-5.59, 5.59, 13.98], [0.0, 0.0, 13.98], [-0.01, 1.84, 15.83], [-5.62, 3.74, 15.82], [-5.59, 5.63, 17.55], [3.71, 7.45, 17.82], [0.71, 1.71, 19.7], [-5.84, 2.96, 19.72], [1.86, 5.59, 6.69], [-0.0, 3.72, 6.55], [0.0, 5.59, 8.41], [-5.59, 7.45, 8.41], [1.86, 5.59, 10.26], [-0.0, 3.73, 10.27], [-0.0, 5.59, 12.12], [1.86, 3.73, 12.12], [1.86, 5.59, 13.98], [-0.0, 3.73, 13.98], [-0.03, 5.54, 15.83], [-5.59, 7.44, 15.83], [1.87, 5.54, 17.52], [-0.13, 3.64, 17.71], [0.03, 5.32, 19.64], [-5.56, 7.46, 19.19], [-1.86, 1.86, 6.69], [-0.0, 7.45, 6.55], [0.0, 9.31, 8.41], [1.86, 7.45, 8.41], [-1.86, 1.86, 10.26], [-0.0, 7.45, 10.27], [-3.73, 1.86, 12.12], [1.86, 7.45, 12.12], [-1.86, 1.86, 13.98], [-0.0, 7.45, 13.98], [0.01, 9.31, 15.83], [1.88, 7.45, 15.82], [-1.91, 1.86, 17.55], [0.09, 7.31, 17.72], [-0.04, 9.33, 19.2], [-1.66, 0.86, 19.76], [-2.82, 3.76, 31.62], [-1.88, 5.63, 31.85], [-4.68, 4.7, 29.82], [-2.81, 3.77, 29.73], [-2.82, 3.76, 27.7], [-4.68, 4.7, 27.7], [-4.85, 4.62, 25.71], [-2.91, 3.72, 25.71], [-2.65, 3.83, 23.69], [-4.59, 4.73, 23.69], [-4.85, 4.7, 21.8], [-2.79, 3.75, 21.61], [-0.96, 7.49, 31.62], [-3.75, 1.9, 31.85], [-2.81, 8.42, 29.82], [-0.95, 7.49, 29.73], [-0.96, 7.49, 27.7], [-2.82, 8.42, 27.7], [-3.0, 8.34, 25.72], [-1.05, 7.44, 25.7], [-0.82, 7.56, 23.68], [-2.74, 8.46, 23.69], [-2.98, 8.37, 21.8], [-1.01, 7.51, 21.61], [-1.89, 0.97, 31.62], [-0.95, 2.83, 31.85], [-3.74, 1.9, 29.82], [-1.88, 0.97, 29.73], [-1.89, 0.97, 27.7], [-3.75, 1.9, 27.7], [0.02, 9.17, 25.7], [-1.8, 1.03, 25.72], [1.67, 8.36, 23.72], [-3.77, 1.99, 23.68], [0.03, 9.24, 21.77], [-1.88, 0.96, 21.69], [0.91, 1.9, 31.62], [1.84, 3.77, 31.85], [-0.95, 2.83, 29.82], [0.91, 1.9, 29.73], [0.91, 1.9, 27.7], [-0.96, 2.83, 27.7], [-1.0, 3.03, 25.71], [0.9, 2.0, 25.71], [-6.51, 5.47, 23.7], [-0.93, 2.74, 23.71], [-0.94, 2.98, 21.82], [0.88, 1.92, 21.65], [-0.02, 4.7, 31.62], [0.91, 6.56, 31.85], [-1.88, 5.63, 29.82], [-0.02, 4.7, 29.73], [-0.03, 4.7, 27.7], [-1.89, 5.63, 27.7], [-1.85, 5.45, 25.7], [0.06, 4.75, 25.71], [-0.17, 4.65, 23.68], [-1.91, 5.72, 23.67], [-1.82, 5.51, 21.76], [0.01, 4.73, 21.61], [2.77, 5.63, 31.62], [-0.02, 0.04, 31.85], [0.91, 6.56, 29.82], [2.78, 5.63, 29.73], [2.77, 5.63, 27.7], [0.91, 6.56, 27.7], [0.86, 6.75, 25.72], [2.75, 5.73, 25.72], [-4.64, 9.18, 23.72], [0.92, 6.47, 23.7], [0.8, 6.7, 21.8], [2.76, 5.63, 21.68], [-5.61, 2.83, 31.62], [-4.68, 4.7, 31.85], [-0.02, 0.04, 29.82], [-5.61, 2.83, 29.73], [-5.61, 2.83, 27.7], [-0.03, 0.04, 27.7], [-7.29, 3.85, 25.71], [-1.87, 10.18, 25.71], [-5.65, 3.0, 23.7], [3.62, 7.45, 23.71], [-7.37, 3.78, 21.81], [-5.61, 2.84, 21.65], [-3.75, 6.56, 31.62], [-2.81, 8.42, 31.85], [1.84, 3.76, 29.82], [-3.74, 6.56, 29.73], [-3.75, 6.56, 27.7], [1.84, 3.76, 27.7], [-5.44, 7.57, 25.71], [-3.74, 6.46, 25.7], [-3.8, 6.7, 23.67], [1.75, 3.73, 23.68], [-5.49, 7.49, 21.76], [-3.75, 6.51, 21.59]], "relaxed_positions_A": [[-1.86, 5.59, 6.69], [-3.73, 3.72, 6.55], [-3.72, 5.59, 8.41], [-1.86, 3.72, 8.41], [-1.86, 5.59, 10.26], [-3.73, 3.73, 10.27], [-3.73, 5.59, 12.12], [-1.86, 3.73, 12.12], [-1.86, 5.59, 13.98], [-3.73, 3.73, 13.98], [-3.7, 5.64, 15.85], [-1.9, 3.75, 15.85], [-1.85, 5.59, 17.95], [-3.78, 3.85, 17.74], [-3.77, 5.78, 19.66], [-2.23, 3.76, 19.83], [-1.86, 9.31, 6.69], [-3.73, 7.45, 6.55], [-3.72, 9.31, 8.41], [-1.86, 7.45, 8.41], [-1.86, 9.31, 10.26], [-3.73, 7.45, 10.27], [-3.73, 9.31, 12.12], [-1.86, 7.45, 12.12], [-1.86, 9.31, 13.98], [-3.73, 7.45, 13.98], [-3.72, 9.34, 15.85], [-1.8, 7.42, 15.87], [-1.82, 9.32, 17.62], [-3.61, 7.53, 17.74], [2.87, 5.82, 19.88], [-1.69, 7.55, 19.65], [-5.59, 5.59, 6.69], [3.72, 7.45, 6.55], [0.0, 1.86, 8.41], [-5.59, 3.72, 8.41], [-5.59, 5.59, 10.26], [3.72, 7.45, 10.27], [0.0, 1.86, 12.12], [-5.59, 3.73, 12.12], [-5.59, 5.59, 13.98], [0.0, 0.0, 13.98], [-0.03, 1.83, 15.87], [-5.62, 3.73, 15.86], [-5.59, 5.62, 17.6], [3.7, 7.42, 17.89], [0.61, 1.71, 19.71], [-5.87, 2.93, 19.85], [1.86, 5.59, 6.69], [-0.0, 3.72, 6.55], [0.0, 5.59, 8.41], [-5.59, 7.45, 8.41], [1.86, 5.59, 10.26], [-0.0, 3.73, 10.27], [0.0, 5.59, 12.12], [1.86, 3.73, 12.12], [1.86, 5.59, 13.98], [0.0, 3.73, 13.98], [-0.04, 5.55, 15.87], [-5.6, 7.45, 15.86], [1.85, 5.53, 17.63], [-0.13, 3.64, 17.76], [-0.02, 5.25, 19.78], [-5.58, 7.44, 19.29], [-1.86, 1.86, 6.69], [-0.0, 7.45, 6.55], [0.0, 9.31, 8.41], [1.86, 7.45, 8.41], [-1.86, 1.86, 10.26], [-0.0, 7.45, 10.27], [-3.73, 1.86, 12.12], [1.86, 7.45, 12.12], [-1.86, 1.86, 13.98], [0.0, 7.45, 13.98], [0.0, 9.31, 15.87], [1.88, 7.43, 15.87], [-1.91, 1.86, 17.64], [0.09, 7.32, 17.8], [-0.03, 9.36, 19.3], [-1.73, 0.72, 19.82], [-2.83, 3.76, 31.71], [-1.9, 5.62, 31.94], [-4.69, 4.69, 29.92], [-2.83, 3.76, 29.83], [-2.84, 3.76, 27.8], [-4.7, 4.69, 27.8], [-4.88, 4.6, 25.82], [-2.93, 3.71, 25.81], [-2.66, 3.82, 23.8], [-4.64, 4.7, 23.79], [-4.91, 4.69, 21.89], [-2.76, 3.73, 21.78], [-0.97, 7.48, 31.71], [-3.76, 1.9, 31.94], [-2.83, 8.42, 29.92], [-0.96, 7.49, 29.83], [-0.97, 7.48, 27.8], [-2.84, 8.42, 27.8], [-3.04, 8.33, 25.82], [-1.06, 7.44, 25.78], [-0.91, 7.49, 23.71], [-2.78, 8.42, 23.79], [-3.01, 8.27, 21.89], [-1.07, 7.54, 21.6], [-1.9, 0.96, 31.71], [-0.97, 2.83, 31.94], [-3.76, 1.9, 29.92], [-1.9, 0.97, 29.83], [-1.9, 0.96, 27.8], [-3.77, 1.9, 27.8], [0.03, 9.14, 25.82], [-1.78, 1.01, 25.84], [1.7, 8.37, 23.87], [-3.78, 1.94, 23.8], [-0.01, 9.18, 21.86], [-1.9, 0.94, 21.77], [0.89, 1.9, 31.71], [1.83, 3.76, 31.94], [-0.97, 2.83, 29.92], [0.9, 1.9, 29.83], [0.89, 1.9, 27.8], [-0.97, 2.83, 27.8], [-1.02, 3.03, 25.82], [0.89, 2.0, 25.79], [-6.54, 5.55, 23.73], [-0.94, 2.74, 23.81], [-0.89, 2.79, 21.9], [0.89, 2.0, 21.64], [-0.04, 4.69, 31.71], [0.9, 6.55, 31.94], [-1.9, 5.62, 29.92], [-0.03, 4.69, 29.83], [-0.04, 4.69, 27.8], [-1.9, 5.62, 27.8], [-1.86, 5.45, 25.84], [0.06, 4.74, 25.81], [-0.19, 4.65, 23.8], [-1.93, 5.69, 23.77], [-1.89, 5.74, 21.82], [-0.06, 4.72, 21.73], [2.76, 5.62, 31.71], [-0.04, 0.03, 31.94], [0.9, 6.55, 29.92], [2.76, 5.62, 29.83], [2.75, 5.62, 27.8], [0.89, 6.55, 27.8], [0.84, 6.76, 25.82], [2.73, 5.76, 25.84], [-4.64, 9.24, 23.89], [0.9, 6.49, 23.82], [0.75, 6.64, 21.92], [2.75, 5.66, 21.82], [-5.63, 2.83, 31.71], [-4.69, 4.69, 31.94], [-0.03, 0.03, 29.92], [-5.62, 2.83, 29.83], [-5.63, 2.83, 27.8], [-0.04, 0.03, 27.8], [-7.25, 3.85, 25.84], [-1.87, 10.14, 25.83], [-5.67, 2.92, 23.87], [3.63, 7.47, 23.84], [-7.43, 3.88, 21.92], [-5.64, 2.84, 21.79], [-3.77, 6.55, 31.71], [-2.83, 8.42, 31.94], [1.83, 3.76, 29.92], [-3.76, 6.55, 29.83], [-3.77, 6.55, 27.8], [1.82, 3.76, 27.8], [-5.43, 7.57, 25.83], [-3.75, 6.45, 25.77], [-3.81, 6.61, 23.69], [1.76, 3.75, 23.79], [-5.42, 7.51, 21.85], [-3.77, 6.42, 21.59]], "largest_force_eV_per_A": 0.075}, "run_times": ["structure search with the learned potential PET-MAD and D3 (176 atoms): 414 s on 16 vCPUs (AMD EPYC).", "r²SCAN+rVV10 relaxation of a slab in our DFT code, 5 runs (80 to 176 atoms): 55 to 2,385 s each on 16 vCPUs (AMD EPYC, Intel Xeon).", "r²SCAN+rVV10 single point of a slab in our DFT code, 5 runs (80 to 176 atoms): 56 to 945 s each on 16 vCPUs (AMD EPYC, Intel Xeon)."]}